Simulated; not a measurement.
{"formula": "ZnC4O4·2H2O", "space_group": "C2/c", "property": "vacancy", "of": {"defect": "C vacancy", "site": ["C", "8f", 0.0417, 0.3716, 0.3401], "charge": 0}, "method": {"name": "r²SCAN supercell, relaxed in a fixed cell", "program": "dft", "known_error": "In 25 pure metals the vacancy's energy was 0.3 eV from the measured one on average and up to 1.1 eV off, and five vacancies other than O's in compounds with a gap were 0.2 to 1.1 eV too low; no alloy or metallic compound was checked, and of magnetic compounds only two oxides, whose O vacancies were 0.3 and 0.9 eV too high."}, "notes": ["It is in a supercell of 120 atoms that repeats every 10.6 Å.", "Only the neutral defect was calculated, though in a crystal with a gap a charged one may cost less.", "An element's sites are numbered in the order in which the structure lists them.", "The remaining notes are on the crystal's structure and ground state.", "The gap in r²SCAN is typically 20 to 30% too narrow, by our tests."], "caution": "Some of these results are doubtful; see the notes after them.", "structure": {"cell": {"a": 13.133, "b": 7.17, "c": 7.753, "beta": 123.65}, "sites": [["Zn", "4c", 0.25, 0.25, 0], ["H", "8f", 0.0268, 0.1862, 0.941], ["H", "8f", 0.1388, 0.0782, 0.1329], ["C", "8f", 0.0417, 0.3716, 0.3401], ["C", "8f", 0.1397, 0.3817, 0.5564], ["O", "8f", 0.1068, 0.1293, 0.9952], ["O", "8f", 0.1257, 0.2876, 0.6797], ["O", "8f", 0.2301, 0.4824, 0.6057]], "relaxed_in": "r²SCAN", "starting_structure": "a measured one from the Crystallography Open Database"}, "values": {"formation_energy_with_its_atom_put_in_its_element_eV": 1.83, "element_as": "graphite (space group P6_3/mmc)", "change_of_net_moment_muB": 0.0}, "ground_state": {"method": "r²SCAN", "program": "dft", "energy_above_hull_meV_per_atom": 222, "magnetic_order": "none"}, "notes_on_the_results": {"notes": ["Of the sites that DFT relaxed, the cheapest is C1. With no atom moved, it would take 5.53 eV in a run without spin, and perhaps far less with spin.", "Relaxing moves the nearest atoms: 2 C by 0.07 to 0.98 Å inwards. The distances that shorten by 0.4 Å or more, to under 3.6 Å, are 1 C–C from 2.65 to 1.37 Å, 1 C–O from 3.41 to 1.71 Å, 1 C–C from 4.09 to 2.61 Å, 1 C–O from 3.41 to 2.52 Å, 1 C–O from 3.75 to 2.63 Å, 1 H–O from 2.67 to 1.92 Å and 26 more, which may include new bonds. Further out, 2 H and 2 O move by 0.6 to 2.0 Å.", "The crystal's gap in r²SCAN is 4.21 eV, and the vacancy leaves 2.0 electrons in it, about 1.7 eV above the valence band.", "A learned potential (PET-OMat) gave DFT its first guesses. It also pushed the atoms around this vacancy to look for other minima, and the lowest that it reached in that way led DFT to the same energy as another starting structure. A further starting structure for DFT, on one of the sites, had a new bond between two of the vacancy's anions. That gave no clearly lower form. Also relaxed: C2 from its first guess, 0.03 eV higher (its largest move is O's 1.90 Å, its shortest new contact is C–O at 1.24 Å and its highest filled level lies about 1.5 eV above the valence band); C1 from the undistorted crystal, 0.03 eV higher (its largest move is O's 1.91 Å, its shortest new contact is C–C at 1.37 Å and its highest filled level lies about 1.6 eV above the valence band); C2 from the undistorted crystal, 2.08 eV higher (its largest move is O's 1.67 Å, its shortest new contact is C–O at 1.26 Å and its highest filled level lies about 1.1 eV above the valence band).", "The crystal lies above a mixture that has elemental C, so C's chemical potential in it may be above the element's, which would raise the energy by as much."]}, "run_times": {"this_property": ["The learned potential PET-OMat, relaxations of a supercell with a vacancy (119 atoms, 2 defect positions): 6.1 min on 16 vCPUs (Intel Xeon).", "r²SCAN relaxation in a fixed cell, 8 runs (4 k-points): from 23 s (120 atoms, 7 steps) to 1.9 min (119 atoms, spin-polarised, 11 steps) on 16 vCPUs (AMD EPYC), summing to 8.5 min.", "r²SCAN single point, 19 runs: from 6 s (30 atoms, 72 k-points) to 61 s (119 atoms, 18 k-points) on 16 vCPUs, summing to 8.7 min.", "r²SCAN single point (30 atoms, 16 k-points): 7 s on 4 vCPUs (AMD EPYC).", "Together these used 6.2 vCPU-hours.", "Its runs, timed or not, include those on the perfect crystal, but not any shared ones behind its element's energy."]}}